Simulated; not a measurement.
{"formula": "MgS", "space_group": "Fm-3m", "property": "relaxed structure and ground state", "method": {"name": "HSEsol", "program": "dft", "in_general": "The crystal is relaxed with density functional theory in a plane-wave PAW code, using HSEsol, a hybrid of PBEsol with a quarter of exact exchange at short range, with spin. DFT starts from a learned potential's guess (PET-MAD or PET-OMat) where that lies near the starting structure, and from the starting structure too where the guess goes far. A few collinear magnetic orders are tried wherever a moment survives, and the relaxation keeps the starting symmetry unless such an order lowers it. All this is at 0 K, for perfectly ordered crystals, without zero-point energy, spin–orbit coupling, a Hubbard U or long-range dispersion forces. Here r²SCAN relaxes each crystal first and searches its magnetic orders. HSEsol then relaxes it again on a coarser k-mesh, and its energy is corrected to the usual mesh by the change that r²SCAN shows between the two. In HSE06, where we tested it, that leaves an error of about 2 meV per atom in an insulator, and up to 20 in a metal. Where both functionals give a crystal no moments and a gap of over 0.15 eV, and r²SCAN shows that the coarser mesh displaces its structure, that is corrected in the same way.", "caveats": ["HSEsol keeps HSE06's screening length, which HSE06's authors chose partly by its agreement with 13 solids' measured band gaps, and this crystal may have been among them."]}, "structure": {"cell": {"a": 5.166}, "sites": [["Mg", "4a", 0, 0, 0], ["S", "4b", 0.5, 0.5, 0.5]], "relaxed_in": "HSEsol", "starting_structure": "a measured one from the Crystallography Open Database", "before_relaxation": {"space_group": "Fm-3m", "cell": {"a": 5.203}, "sites": [["Mg", "4a", 0, 0, 0], ["S", "4b", 0.5, 0.5, 0.5]]}}, "values": {"volume_Å3_per_atom": 17.24, "density_g_per_cm3": 2.72, "formation_energy_eV_per_atom": -1.631, "band_gap_eV": 3.79, "least_direct_gap_eV": 4.91, "magnetic_order": "none"}, "measured": ["Measured at an unlisted temperature: a = 5.203 Å (Wyckoff, Crystal Structures, volume 1, 1963; COD 9008672). The relaxed volume is 2.1% smaller."], "notes_on_the_results": {"notes": ["Relaxed MgS: space group Fm-3m, 2 atoms in the primitive cell, 17.24 Å³ per atom, 2.72 g/cm³", "Neighbours: Mg has 6 S at 2.58 Å [MgS₆ octahedron]. S has 6 Mg at 2.58 Å. The shortest Mg–Mg distance is 3.65 Å.", "Formation energy: −1.631 eV per atom, from hcp Mg (space group P6_3/mmc) and orthorhombic S₈ (space group Fddd).", "Magnetism: no moments.", "r²SCAN had relaxed the crystal to 17.62 Å³ per atom.", "Band gap (HSEsol): 3.79 eV, indirect, from Γ to X. The least direct gap is 4.91 eV, at Γ. On this structure r²SCAN's gap is 3.51 eV, and its least direct gap is 4.82 eV."]}, "run_times": {"this_calculation": ["r²SCAN single point, 4 runs (2 atoms): from 1 s (10×10×10 k-mesh) to 2 s (1,024 k-points) on 4 vCPUs, summing to 6 s.", "r²SCAN relaxation (2 atoms, 6×6×6 k-mesh, 3 steps): 2 s on 4 vCPUs (Intel Xeon).", "HSEsol relaxation (2 atoms, 5×5×5 k-mesh, 4 steps): 35 s on 16 vCPUs (Intel Xeon).", "r²SCAN single point with band energies, 3 runs (2 atoms, 7×7×7 k-mesh): from 1 s (bands at 68 k-points) to 2 s (bands at 18 k-points) on 4 vCPUs, summing to 4 s.", "HSEsol single point with band energies (2 atoms, 5×5×5 k-mesh, bands at 3 k-points): 15 s on 16 vCPUs (Intel Xeon).", "Together these used 14 vCPU-minutes."]}}